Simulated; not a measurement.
{"formula": "Na2CuAs", "space_group": "Cmcm", "property": "electronic permittivity and Born charges", "method": {"name": "HSE06 perturbation theory, with the ions held, on the structure from r²SCAN", "program": "dft", "known_error": "In our tests of HSE06 on 19 crystals without moments, the electronic permittivity was typically 2% from the measured one, and at worst 35% too low."}, "notes": ["The indices and the reflectance, at normal incidence, hold well below the gap and above the vibrations, and the polarisability is by Clausius and Mossotti's relation. A single permittivity is a mean over directions, and the single index and the reflectance follow from the mean electronic permittivity. The principal indices are listed lowest first, and the birefringence is their spread.", "Tensors have x along a and y in the plane of a and b, and a Born tensor is that of the atom at its site's listed position, with a row for each direction of the field.", "The structure's stability wasn't tested in HSE06."], "caution": "Some of these results are doubtful; see the notes after them.", "values": {"electronic_permittivity": 8.06, "refractive_index": 2.84, "principal_refractive_indices": [2.478, 2.839, 3.158], "birefringence": 0.68, "reflectance_below_the_gap": 0.229, "electronic_polarisability_Å3_per_formula_unit": 13.9, "electronic_permittivity_tensor": [[6.14, 0, 0], [0, 8.06, 0], [0, 0, 9.97]], "born_charges_e": [{"site": "Na", "mean": 1.12, "tensor": [[1.17, 0.01, 0], [0.16, 1.13, 0], [0, 0, 1.06]]}, {"site": "Cu", "mean": 0.21, "tensor": [[-0.58, 0, 0], [0, 0.55, -0.59], [0, -1.15, 0.65]]}, {"site": "As", "mean": -2.45, "tensor": [[-1.77, 0, 0], [0, -2.82, 0], [0, 0, -2.76]]}]}, "structure": {"cell": {"a": 8.806, "b": 7.154, "c": 5.255}, "sites": [["Na", "8g", 0.1741, 0.3545, 0.25], ["Cu", "4a", 0, 0, 0], ["As", "4c", 0, 0.7324, 0.25]], "relaxed_in": "r²SCAN", "starting_structure": "a calculated one from the Materials Project"}, "ground_state": {"method": "r²SCAN", "program": "dft", "energy_above_hull_meV_per_atom": 0, "magnetic_order": "none"}, "notes_on_the_results": {"notes": ["The DFT code puts the error of ε∞ from its k-points at 0.15, or 1.9% of its mean, which is within the 5% that we allow.", "Where the gap without exact exchange is narrow or closed, as it is here, HSE06's electronic permittivity can be far off.", "The remaining notes are on the crystal's structure and ground state.", "At its size, the gap in r²SCAN is typically 20 to 40% too narrow, by our tests, and can be under half the real one."]}, "run_times": {"this_property": ["HSE06 single point (8 atoms, 48 k-points): 13 s on 16 vCPUs (AMD EPYC).", "HSE06 DFPT permittivity and Born charges with their ground state (8 atoms, 48 k-points, 10×10×10 k-mesh for the field's response in a reduced basis, 3×3×3 k-mesh for the exact exchange in that response): 17 min on 32 vCPUs (Intel Xeon).", "Together these used 9.2 vCPU-hours."]}}